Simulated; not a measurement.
{"formula": "Y3IrAg2In3", "space_group": "P-62m", "property": "plasma frequency and Fermi velocity", "method": {"name": "r²SCAN", "program": "The DFT code and BoltzTraP2 26.3.1", "known_error": "In our tests on 28 metals, its plasma frequencies missed the measured ones by 13% in the median and were mostly too high, most of all in the magnets Fe and FeSn, at 1.7 and 2.6 times the measured."}, "notes": ["BoltzTraP2 interpolated the bands from 108 irreducible k-points. The sums over the Fermi surface are at 300 K, without spin–orbit coupling. The plasma frequency is Drude's, unscreened. All electrons are taken to have one mean free path λ, which isn't calculated. Correlations that make electrons heavier are left out."], "values": {"plasma_frequency_eV": 3.41, "rms_fermi_velocity_1e5_m_per_s": 3.88, "resistivity_times_mean_free_path_1e-16_ohm_m2": 18.0, "lowest_plasma_frequency_eV": 2.63, "highest_plasma_frequency_eV": 4.59, "resistivity_times_mean_free_path_along_best_axis_1e-16_ohm_m2": 9.55, "resistivity_times_mean_free_path_along_worst_axis_1e-16_ohm_m2": 32.1}, "structure": {"cell": {"a": 7.666, "c": 4.004}, "sites": [["Y", "3f", 0.3915, 0, 0], ["Ir", "1a", 0, 0, 0], ["Ag", "2d", "1/3", "2/3", 0.5], ["In", "3g", 0.7452, 0, 0.5]], "relaxed_in": "r²SCAN", "starting_structure": "a calculated one from the Open Quantum Materials Database"}, "ground_state": {"method": "r²SCAN", "program": "dft", "energy_above_hull_meV_per_atom": 25, "magnetic_order": "none"}, "notes_on_the_results": {"notes": ["The plasma frequency is 2.63 eV in the ab plane and 4.59 along c, with a root mean square of 3.41. On their own k-mesh, these sums have 0.67 states per eV and atom at the Fermi level.", "The resistivity times λ is 32.1 × 10⁻¹⁶ Ω m² in the ab plane and 9.55 along c, with a harmonic mean of 18.0."]}, "run_times": {"this_property": ["r²SCAN single point with band energies (9 atoms, 250 k-points, bands at 49 k-points): 25 s on 4 vCPUs (AMD EPYC).", "r²SCAN single point with band energies, 2 runs (9 atoms, 250 k-points): 14 s (bands at 108 k-points) and 23 s (bands at 320 k-points) on 16 vCPUs.", "BoltzTraP2, band interpolation and Boltzmann transport, 2 runs (9 atoms, 6 bands): 6 s (108 irreducible k-points) and 7 s (49 irreducible k-points) on 4 vCPUs (AMD EPYC).", "Together these used 12 vCPU-minutes."]}}